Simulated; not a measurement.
{"formula": "Sr5Al5Ge", "space_group": "P-6m2", "property": "plasma frequency and Fermi velocity", "method": {"name": "r²SCAN", "program": "The DFT code and BoltzTraP2 26.3.1", "known_error": "In our tests on 28 metals, its plasma frequencies missed the measured ones by 13% in the median and were mostly too high, most of all in the magnets Fe and FeSn, at 1.7 and 2.6 times the measured."}, "notes": ["BoltzTraP2 interpolated the bands from 150 irreducible k-points. The sums over the Fermi surface are at 300 K, without spin–orbit coupling. The plasma frequency is Drude's, unscreened. All electrons are taken to have one mean free path λ, which isn't calculated. Correlations that make electrons heavier are left out."], "structure": {"cell": {"a": 5.761, "c": 10.729}, "sites": [["Sr", "1a", 0, 0, 0], ["Sr", "2h", "1/3", "2/3", 0.3205], ["Sr", "2i", "2/3", "1/3", 0.1917], ["Al", "2g", 0, 0, 0.3074], ["Al", "3k", 0.8277, 0.1723, 0.5], ["Ge", "1c", "1/3", "2/3", 0]], "relaxed_in": "r²SCAN", "starting_structure": "a calculated one from the Alexandria database"}, "values": {"plasma_frequency_eV": 2.5, "rms_fermi_velocity_1e5_m_per_s": 4.34, "resistivity_times_mean_free_path_1e-16_ohm_m2": 36.1, "lowest_plasma_frequency_eV": 2.41, "highest_plasma_frequency_eV": 2.54, "resistivity_times_mean_free_path_along_best_axis_1e-16_ohm_m2": 34.1, "resistivity_times_mean_free_path_along_worst_axis_1e-16_ohm_m2": 40.8}, "ground_state": {"method": "r²SCAN", "program": "dft", "energy_above_hull_meV_per_atom": 28, "magnetic_order": "none"}, "notes_on_the_results": {"notes": ["The plasma frequency is 2.54 eV in the ab plane and 2.41 along c, with a root mean square of 2.50. On their own k-mesh, these sums have 0.36 states per eV and atom at the Fermi level.", "The resistivity times λ is 34.1 × 10⁻¹⁶ Ω m² in the ab plane and 40.8 along c, with a harmonic mean of 36.1."]}, "run_times": {"this_property": ["r²SCAN single point with band energies (11 atoms, 196 k-points, bands at 30 k-points): 25 s on 4 vCPUs (AMD EPYC).", "r²SCAN single point with band energies, 4 runs (11 atoms, 196 k-points): from 14 s (bands at 76 k-points) to 24 s (bands at 320 k-points) on 16 vCPUs (AMD EPYC), summing to 76 s.", "BoltzTraP2, band interpolation and Boltzmann transport, 3 runs (11 atoms, 4 bands): from 3 s (30 irreducible k-points) to 3 s (150 irreducible k-points) on 4 vCPUs (AMD EPYC), summing to 9 s.", "Together these used 23 vCPU-minutes."]}}